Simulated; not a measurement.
{"formula": "MgRuO4", "space_group": "Pnc2", "property": "magnetic ground state among collinear orders", "method": {"name": "r²SCAN", "program": "dft", "known_error": "On oxides and halides that come out as metals without a U in our tests, it told rightly whether a magnet has a net moment or is an antiferromagnet in 25 of 44, and gave moments to 32 of 38 that have no magnetic order. Its competing phases and elements may have used one too. Put on one zero, their energies agreed within 0.13 meV per atom in nine of ten, but about one magnetic run in fifty ended in another state."}, "notes": ["The moments are spins alone, and a site's is that within a sphere whose radius is about 0.4 of its atom's shortest bond. That holds only a third to three quarters of a 4d or 5d ion's spin.", "A label such as O1 counts that element's sites, in the structure's order.", "Without a U, r²SCAN can turn an insulating oxide or halide with moments into a metal.", "r²SCAN can give a metal moments that are too large, or that the real one lacks, and can choose the wrong order."], "caution": "Some of these results are doubtful; see the notes after them.", "structure": {"cell": {"a": 5.055, "b": 4.494, "c": 5.57}, "sites": [["Mg", "2a", 0, 0, 0], ["Ru", "2b", 0.5, 0, 0.3114], ["O", "4c", 0.1896, 0.2097, 0.2848], ["O", "4c", 0.3478, 0.744, 0.5444]], "relaxed_in": "r²SCAN", "starting_structure": "a calculated one from the Alexandria database"}, "values": {"magnetic_order": "antiferromagnetic", "kind_of_order_is_decided_in_this_method": true, "net_moment_μB_per_formula_unit": 0.0, "site_moments_μB": {"Ru": [0.84, -0.84], "O1": [0.1, -0.1]}, "list_of_orders": [{"order": "the ground state's order (spins opposed in all of the Ru–Ru pairs at 3.56 Å, none at 4.48 Å and none at 5.10 Å)", "energy_meV_per_magnetic_atom": -50}, {"order": "spins opposed in all of the Ru–Ru pairs at 3.56 Å, none at 4.48 Å and all at 5.10 Å", "energy_meV_per_magnetic_atom": -18.1}, {"order": "spins opposed in half of the Ru–Ru pairs at 3.56 Å, none at 4.48 Å and none at 5.10 Å", "energy_meV_per_magnetic_atom": -17.7}, {"order": "spins opposed in half of the Ru–Ru pairs at 3.56 Å, all at 4.48 Å and none at 5.10 Å", "energy_meV_per_magnetic_atom": -13.9}, {"order": "parallel spins", "energy_meV_per_magnetic_atom": 0}]}, "ground_state": {"method": "r²SCAN", "program": "dft", "energy_above_hull_meV_per_atom": 76}, "notes_on_the_results": {"notes": ["By their coarse meshes of k-points, the list's energies can be several meV off.", "Spins are opposed in all of the Ru–Ru pairs at 3.58 Å and in none at 4.49 Å. The spins form alternating (001) layers, 2.8 Å apart.", "This is the lowest state found from 11 collinear starts. The list's distances and energies, per Ru, are from rougher runs with fewer k-points, on the structure relaxed from parallel spins. With the two compared states relaxed and with the full k-points, this state lies 58 meV per Ru below parallel spins. The list leaves out further states, from −7.3 up.", "The ground state leaves out spin–orbit coupling, which is strong on Ru, and can change or remove the moments, and with them the order and any gap."]}}